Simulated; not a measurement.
{"formula": "GdFe3(BO3)4", "space_group": "R32", "property": "the elastic constants, and the bulk, shear and Young's moduli, in HSE06+D3", "method": {"name": "small strains in HSE06, starting from the crystal as relaxed in HSE06+D3", "program": "dft", "run_in": "HSE06+D3", "as_run": ["The DFT code strained the relaxed crystal in HSE06+D3. Its stresses aren't corrected for its coarse k-mesh, since we make no such correction for a magnetic insulator."], "by_quantity": ["bulk modulus: HSE06+D3, Hill's mean"], "in_general": "The crystal is relaxed in HSE06, with D3 dispersion if its ground state is in HSE06+D3 or has layers, chains or molecules, and strained slightly along each independent direction, in its magnetic order. Each cell's atoms are relaxed on a coarse k-mesh, and r²SCAN's change of stress on a fine one corrects for that, except in magnetic, correlated or nearly gapless insulators. The moduli are Hill's means at 0 K. The DFT code relaxes the crystal and each strained cell's atoms, and gives the stresses. Our own scripts combine them and fit the constants."}, "notes": ["The DFT code strained the relaxed crystal in HSE06+D3. Its stresses aren't corrected for its coarse k-mesh, since we make no such correction for a magnetic insulator."], "values": {"bulk_modulus_in_HSE06+D3_in_GPa": 187, "shear_modulus_in_HSE06+D3_in_GPa": 61, "Young's_modulus_in_HSE06+D3_in_GPa": 164}, "structure": {"cell": {"a": 9.523, "c": 7.544}, "sites": [["Gd", "3a", 0, 0, 0], ["Fe", "9d", 0.549, 0, 0], ["B", "3b", 0, 0, 0.5], ["B", "9e", 0.4485, 0, 0.5], ["O", "9e", 0.5921, 0, 0.5], ["O", "9e", 0.856, 0, 0.5], ["O", "18f", 0.0245, 0.2119, 0.1825]], "relaxed_in": "HSE06+D3", "starting_structure": "a measured one from the Crystallography Open Database"}, "notes_on_the_results": {"notes": ["Elastic constants in GPa (atoms relaxed under strains of about 1%, x along a and y in the plane of a and b): C₁₁ = 350, C₁₂ = 197, C₁₃ = 114, C₃₃ = 221, C₄₄ = 51.7, C₁₄ = 29.4.", "A polycrystal, by Hill's mean: bulk modulus 187 GPa, shear modulus 60.7 GPa, Young's modulus 164 GPa, Poisson's ratio 0.35."]}, "run_times": {"this_calculation": ["HSE06+D3 relaxation in a fixed cell for the elastic constants, 5 runs (40 atoms, 3×3×3 k-mesh, spin-polarised): from 73 s (3 steps) to 1.7 min (6 steps) on 32 vCPUs, summing to 7.0 min."]}}